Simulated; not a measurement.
{"formula": "LiCaMgSiN3", "space_group": "C2/m", "property": "elastic stiffness", "method": {"name": "r²SCAN, from the stresses under strains of about 1% with the atoms relaxed, at 0 K", "program": "dft", "known_error": "In our tests of r²SCAN on semiconductors and insulators without moments, the bulk modulus was typically 6% from the measured one (167 crystals), and the shear modulus 4%, mostly too high (57)."}, "notes": ["The constants are the independent ones, in Voigt's notation, with x along a and y in the plane of a and b.", "The first three moduli are a polycrystal's, as Hill's means of Reuss's and Voigt's bounds, and they give the sound speeds and the Debye temperature. The hydrostatic bulk modulus is a single crystal's, in the limit of zero pressure. The minimum conductivity is Cahill's estimate of what vibrations alone would carry in the same solid fully disordered, at high temperature, and isn't the crystal's.", "An elastically stable crystal can still have unstable vibrations.", "The remaining notes are on the crystal's structure and ground state.", "The gap in r²SCAN is typically 20 to 30% too narrow, by our tests."], "values": {"bulk_modulus_GPa": 110, "shear_modulus_GPa": 72.4, "young_modulus_GPa": 178, "poisson_ratio": 0.23, "elastically_stable": true, "elastic_constants_GPa": {"C11": 225, "C12": 68.6, "C13": 53.6, "C22": 187, "C23": 48.5, "C33": 248, "C44": 53.1, "C55": 83.9, "C66": 71.7, "C15": -15.0, "C25": -5.9, "C35": -1.2, "C46": 9.2}, "density_g_per_cm3": 2.9, "hydrostatic_bulk_modulus_GPa": 110, "bulk_modulus_bounds_GPa": [110, 111], "shear_modulus_bounds_GPa": [70.4, 74.3], "universal_anisotropy_index": 0.29, "bulk_over_shear_modulus": 1.53, "young_moduli_along_x_y_z_GPa": [192, 162, 229], "linear_compressibilities_along_x_y_z_per_TPa": [2.73, 3.66, 2.73], "longitudinal_sound_speed_km_per_s": 8.44, "transverse_sound_speed_km_per_s": 4.99, "mean_sound_speed_km_per_s": 5.53, "debye_temperature_K": 728, "minimum_lattice_thermal_conductivity_W_per_m_K": 2.0}, "structure": {"cell": {"a": 5.55, "b": 9.82, "c": 5.984, "beta": 97.03}, "sites": [["Li", "4i", 0.1804, 0, 0.41], ["Ca", "4g", 0, 0.1804, 0], ["Mg", "4h", 0, 0.2648, 0.5], ["Si", "4i", 0.37, 0, 0.8216], ["N", "4i", 0.3081, 0, 0.1102], ["N", "8j", 0.2464, 0.3549, 0.3103]], "relaxed_in": "r²SCAN", "starting_structure": "a calculated one from the Materials Project"}, "ground_state": {"method": "r²SCAN", "program": "dft", "energy_above_hull_meV_per_atom": 3, "magnetic_order": "none"}, "run_times": {"this_property": ["r²SCAN relaxation in a fixed cell for the elastic constants, 9 runs (14 atoms, 108 k-points): from 16 s (5 steps) to 42 s (6 steps) on 4 vCPUs, summing to 4.1 min."]}}